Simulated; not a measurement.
{"formula": "NaAlF4", "space_group": "Cmcm", "property": "effective masses", "method": {"name": "r²SCAN without spin–orbit coupling or phonons, as the bare bands' conductivity masses, averaged over each edge's carriers at 300 K", "program": "The DFT code and BoltzTraP2 26.3.1", "known_error": "We have no test on bands as narrow as its holes', whose masses depend strongly on the functional, and whose real carriers often hop as small polarons, while in our tests the electrons' masses of 12 semiconductors were 8% off HSE06's."}, "notes": ["A carrier's mass is the harmonic mean over directions.", "The distance to the next band is the least at one k-point, among the states within 0.1 eV of the edge.", "Values are capped at 50 mₑ. A heavier mass is only rough, and the interpolation's noise can make it far too light.", "The remaining notes are on the crystal's structure and ground state.", "The gap of a halide in r²SCAN is typically 25 to 35% too narrow, by our tests."], "structure": {"cell": {"a": 3.622, "b": 14.913, "c": 5.251}, "sites": [["Na", "4c", 0, 0.3046, 0.25], ["Al", "4c", 0, 0.0852, 0.25], ["F", "4a", 0, 0, 0], ["F", "4c", 0, 0.581, 0.25], ["F", "8f", 0, 0.1701, 0.487]], "relaxed_in": "r²SCAN", "starting_structure": "a measured one from the Crystallography Open Database"}, "values": {"electron_mass_mₑ": 0.59, "electron_masses_by_direction_mₑ": {"along a": 0.58, "along b": 0.59, "along c": 0.59}, "electron_density_of_states_mass_mₑ": 0.58, "effective_density_of_conduction_states_at_300_K_per_cm3": 1.1e+19, "conduction_bottom_at": "Γ", "distance_to_the_next_conduction_band_eV": 2.65, "hole_mass_mₑ": 3.6, "hole_masses_by_direction_mₑ": {"along c": 1.4, "along b": 9.2, "along a": "over 50"}, "hole_density_of_states_mass_mₑ": 8.8, "effective_density_of_valence_states_at_300_K_per_cm3": 6.5e+20, "valence_top_at": "Γ", "distance_to_the_next_valence_band_eV": 0.09}, "ground_state": {"method": "r²SCAN", "program": "dft", "energy_above_hull_meV_per_atom": 2, "magnetic_order": "none"}, "notes_on_the_results": {"notes": ["Holes, whose edge lies at Γ: 1.41 mₑ along c, 9.20 along b and 160 along a, with a harmonic mean of 3.64. Their density-of-states mass, with all bands and valleys, is 8.77 mₑ. At the edge's own wavevector, the next band lies 0.20 eV lower. Among the states within 0.1 eV of the edge, that vertical distance falls to about 0.09 eV."]}, "run_times": {"this_property": ["r²SCAN single point with band energies, 2 runs (12 atoms, 80 k-points): 9 s (bands at 80 k-points) and 9 s (bands at 91 k-points) on 4 vCPUs (AMD EPYC).", "r²SCAN single point with band energies, 3 runs (12 atoms, 80 k-points): from 7 s (bands at 320 k-points) to 8 s (bands at 218 k-points) on 16 vCPUs (AMD EPYC), summing to 22 s.", "BoltzTraP2, band interpolation and Boltzmann transport (12 atoms, 5 bands, 361 irreducible k-points): 11 s on 4 vCPUs (AMD EPYC).", "Together these used 7.8 vCPU-minutes."]}}